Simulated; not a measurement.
{"formula": "La2ZnTiO6", "space_group": "P2_1/c", "property": "point defect", "of": {"defect": "Mg on La's site"}, "method": {"name": "HSE06 supercell at one k-point, with the atoms held where r²SCAN left them after a search in PBEsol, and corrected for its size", "program": "VASP 6.6.1, with our DFT code for the band gap and the permittivities, and pydefect 0.10.1 for the correction", "known_error": "Only two deep acceptors' levels were checked, which were 0.06 and 0.13 eV deeper than measured."}, "notes": ["Charges from +1 to −1 were calculated, in a supercell of 80 atoms whose images lie 11.1 Å apart. There, at one mean-value k-point, away from Γ, VASP relaxed ten defect structures with PBEsol, and then, with r²SCAN, the best at each charge that the defect held. A relaxation stops, often at its first step in the second functional, once it is predicted to gain under 4 meV more in the first or 8 meV in the second, and that gain is counted. One that runs out of steps may have up to 50 meV left. The size correction (after Kumagai and Oba) uses a static permittivity of 37 to 40 by axis.", "This Mg has no valence electron left to give once the defect's charge is −1, so at +1 the further holes are on the host's atoms. Only the nearest neighbours are listed, so longer bonds may be left out.", "In such a compound of Ti, HSE06's gap may be too wide as well as too narrow, and the levels' depths err with it.", "The remaining notes are on the crystal's structure and ground state.", "In a wide-gap oxide of Ti, V, Nb, Ta, Mo or W, the gap in r²SCAN is typically 0 to 15% below the measured edge of absorption, by our tests."], "values": {"host_band_gap_eV": 4.69, "stable_charges": [1, -1], "transition_levels": [{"charges": "+1/-1", "above_valence_band_eV": 0.66, "below_conduction_band_eV": 4.03}]}, "structure": {"cell": {"a": 5.568, "b": 5.629, "c": 9.651, "beta": 125.17}, "sites": [["La", "4e", 0.2572, 0.0387, 0.7492], ["Zn", "2a", 0, 0, 0], ["Ti", "2d", 0.5, 0, 0.5], ["O", "4e", 0.1773, 0.0205, 0.2588], ["O", "4e", 0.2628, 0.7023, 0.0421], ["O", "4e", 0.3433, 0.2192, 0.0446]], "relaxed_in": "r²SCAN", "starting_structure": "a measured one from the Crystallography Open Database"}, "ground_state": {"method": "r²SCAN", "program": "our DFT code", "energy_above_hull_meV_per_atom": 0, "magnetic_order": "none"}, "notes_on_the_results": {"notes": ["VASP then ran HSE06 on three of the defect's structures and on the perfect cell, with the atoms held. Those are the states that were stable in r²SCAN or might become so, and the hybrid hasn't tested any other charge. The valence-band top is the perfect cell's highest level, moved by r²SCAN's step from its k-point to the true top, and the gap of 4.7 eV is HSE06's by our DFT code.", "As the Fermi level rises through the gap, the defect's charge goes from +1 to −1. (+1/−1) lies 0.66 eV above the valence-band top and 4.03 eV below the conduction-band bottom. It takes more than one electron at once (negative U), and there the charge 0 lies 0.47 eV higher.", "Counting from the valence-band top, the study from r²SCAN's energies, in the same gap, has (+1/−1) at 0.62 eV.", "At a charge of −1, it has 4 O at 2.00 to 2.12 Å, where La had 8 O at 2.40 to 2.80 Å (of which 5 O are now 3.26 to 3.60 Å away), and lies 1.0 Å off the site. At a charge of +1, it has 6 O at 2.07 to 2.87 Å, where La had 8 O at 2.40 to 2.80 Å (of which 2 O are now 3.04 to 3.20 Å away), and lies 0.6 Å off the site, and one O atom has moved 1.3 Å off its site, and two O have formed a bond of 1.50 Å."]}, "run_times": {"this_property": ["Our DFT code, r²SCAN single point (20 atoms, 36 k-points): 17 s on 4 vCPUs (AMD EPYC).", "Our DFT code, HSE06 single point with band energies (20 atoms, 24 k-points, bands at 5 k-points): 2.1 min on 16 vCPUs (AMD EPYC).", "Our DFT code, r²SCAN single point with band energies (20 atoms, 72 k-points, bands at 4 k-points): 25 s on 4 vCPUs (AMD EPYC).", "Our DFT code, r²SCAN DFPT Γ-point phonons, permittivity and Born charges with their ground state (20 atoms, 36 k-points, further k-points of its own for the field's response): 48 s on 16 vCPUs (AMD EPYC).", "pydefect, finite-size charge corrections, 27 runs: 2 to 4 s each on 4 vCPUs, summing to 60 s.", "Its runs, timed or not, include those on the perfect crystal, and the semilocal search for the defect's structures."]}}